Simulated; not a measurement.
{"series": "On surfaces of HfF₄, a metal atom takes 1 acac in exchange for the surface's halide", "what_changes": "the face or the site", "about": "These values are gathered from the members' own records, and the series may have further members that aren't given here. A pair of members is compared in the methods that have both. The methods disagree on it if two put it in opposite orders, each by more than any stated margin, and it's otherwise too close to tell if one is within that margin. Signs are counted likewise. A percentage is null where the mean size is within the margin. Agreement between methods doesn't show that they're right.", "quantities": [{"quantity": "the energy to take up the last ligand from its acid, in eV", "methods_and_checks": ["A model of a step in thermal atomic layer etching. Materials and reagents are varied systematically, so this pair needn't be a known or workable etch. Each value is the energy of its equation's right side less the left, so a large positive one is a very unfavourable step. What isn't in square brackets is a gas. Each gas is the one written molecule, though some would condense or form dimers, as those of Al and Ga do strongly. Plane-wave PAW DFT, with no zero-point terms. Learned potentials proposed the structures, r²SCAN+rVV10 converged them, and any other method is a single point on those. RPBE has no dispersion term, so can put a state that dispersion binds, as it does a large adsorbed molecule, far too high. This sort missed our check against the temperatures at which chlorosilanes and TiCl₄ begin to etch fluoride powders, which tests only an order. Over 17 cases, the energy of an atom's whole removal from one flat face in r²SCAN+rVV10 put 28 of 38 like pairs (74%) in the measured order, where the mark was 75% and chance gives 50%. Those cases rest on seven slabs, and no other ligand or sort of surface was tested. With two or more ligands on the atom, one search alone can miss a far lower form. "], "members": [{"member": "HfF₄(-111)", "note": "[surface] + Hacac → [Hf with 1 acac] + HF. acac is acetylacetonate. This slab ends otherwise than ZrF₄'s of the same face, with two terminal F on the site for one, so their difference isn't the element's.", "r²SCAN+rVV10": -0.87, "HSE06-D3(BJ)": -0.87, "rev-vdW-DF2": -0.67, "RPBE": 0.13}, {"member": "HfF₄(100)", "note": "[surface] + Hacac → [Hf with 1 acac] + HF. acac is acetylacetonate.", "r²SCAN+rVV10": -1.25, "HSE06-D3(BJ)": -1.23, "rev-vdW-DF2": -1.0, "RPBE": -0.09, "ωB97M-V": -1.35}, {"member": "HfF₄(100) with one added HfF₄ unit", "note": "[surface] + Hacac → [Hf with 1 acac] + HF. It starts from a rebuilt surface, 0.09 eV below the prepared one in r²SCAN+rVV10, in which the Hf atom has 6 F as neighbours. HSE06-D3(BJ), rev-vdW-DF2 and above all RPBE put the prepared surface below the rebuilt one, which shifts their values wherever only one side is rebuilt. acac is acetylacetonate.", "r²SCAN+rVV10": -1.0, "HSE06-D3(BJ)": -1.35, "ωB97M-V": -1.06}, {"member": "amorphous HfF₄", "note": "[surface] + Hacac → [Hf with 1 acac] + HF. acac is acetylacetonate. Its own record lists a doubt.", "r²SCAN+rVV10": -0.92, "HSE06-D3(BJ)": -0.99, "rev-vdW-DF2": -0.79, "ωB97M-V": -1.0}]}, {"quantity": "the energy for the atom to leave with its ligands, in eV", "methods_and_checks": ["A model of a step in thermal atomic layer etching. Materials and reagents are varied systematically, so this pair needn't be a known or workable etch. Each value is the energy of its equation's right side less the left, so a large positive one is a very unfavourable step. What isn't in square brackets is a gas. Each gas is the one written molecule, though some would condense or form dimers, as those of Al and Ga do strongly. Plane-wave PAW DFT, with no zero-point terms. Learned potentials proposed the structures, r²SCAN+rVV10 converged them, and any other method is a single point on those. RPBE has no dispersion term, so can put a state that dispersion binds, as it does a large adsorbed molecule, far too high. This sort missed our check against the temperatures at which chlorosilanes and TiCl₄ begin to etch fluoride powders, which tests only an order. Over 17 cases, the energy of an atom's whole removal from one flat face in r²SCAN+rVV10 put 28 of 38 like pairs (74%) in the measured order, where the mark was 75% and chance gives 50%. Those cases rest on seven slabs, and no other ligand or sort of surface was tested. With two or more ligands on the atom, one search alone can miss a far lower form. "], "members": [{"member": "HfF₄(-111)", "note": "[Hf with 1 acac] → [vacancy] + HfF₃(acac). This slab ends otherwise than ZrF₄'s of the same face, with two terminal F on the site for one, so their difference isn't the element's.", "r²SCAN+rVV10": 3.53, "HSE06-D3(BJ)": 3.37, "rev-vdW-DF2": 2.85, "RPBE": 1.08, "ωB97M-V": 3.53}, {"member": "HfF₄(100)", "note": "[Hf with 1 acac] → [vacancy] + HfF₃(acac).", "r²SCAN+rVV10": 4.6, "HSE06-D3(BJ)": 4.16, "rev-vdW-DF2": 3.51, "RPBE": 0.94, "ωB97M-V": 4.66}, {"member": "HfF₄(100) with one added HfF₄ unit", "note": "[Hf with 1 acac] → [vacancy] + HfF₃(acac). It starts from a rebuilt surface, 0.09 eV below the prepared one in r²SCAN+rVV10, in which the Hf atom has 6 F as neighbours. HSE06-D3(BJ), rev-vdW-DF2 and above all RPBE put the prepared surface below the rebuilt one, which shifts their values wherever only one side is rebuilt.", "r²SCAN+rVV10": 2.91, "HSE06-D3(BJ)": 2.66, "rev-vdW-DF2": 2.3, "RPBE": 0.74, "ωB97M-V": 2.95}, {"member": "amorphous HfF₄", "note": "[Hf with 1 acac] → [vacancy] + HfF₃(acac). Its own record lists a doubt.", "r²SCAN+rVV10": 3.62, "HSE06-D3(BJ)": 3.42, "rev-vdW-DF2": 2.84, "ωB97M-V": 3.68}]}, {"quantity": "the energy of the whole removal from this site, in eV", "methods_and_checks": ["A model of a step in thermal atomic layer etching. Materials and reagents are varied systematically, so this pair needn't be a known or workable etch. Each value is the energy of its equation's right side less the left, so a large positive one is a very unfavourable step. What isn't in square brackets is a gas. Each gas is the one written molecule, though some would condense or form dimers, as those of Al and Ga do strongly. Plane-wave PAW DFT, with no zero-point terms. Learned potentials proposed the structures, r²SCAN+rVV10 converged them, and any other method is a single point on those. RPBE has no dispersion term, so can put a state that dispersion binds, as it does a large adsorbed molecule, far too high. This sort missed our check against the temperatures at which chlorosilanes and TiCl₄ begin to etch fluoride powders, which tests only an order. Over 17 cases, the energy of an atom's whole removal from one flat face in r²SCAN+rVV10 put 28 of 38 like pairs (74%) in the measured order, where the mark was 75% and chance gives 50%. Those cases rest on seven slabs, and no other ligand or sort of surface was tested. With two or more ligands on the atom, one search alone can miss a far lower form. "], "members": [{"member": "HfF₄(-111)", "note": "[surface] + Hacac → [vacancy] + HfF₃(acac) + HF. This slab ends otherwise than ZrF₄'s of the same face, with two terminal F on the site for one, so their difference isn't the element's.", "r²SCAN+rVV10": 2.66, "HSE06-D3(BJ)": 2.5, "rev-vdW-DF2": 2.17, "RPBE": 1.21, "ωB97M-V": 2.57}, {"member": "HfF₄(100)", "note": "[surface] + Hacac → [vacancy] + HfF₃(acac) + HF.", "r²SCAN+rVV10": 3.35, "HSE06-D3(BJ)": 2.93, "rev-vdW-DF2": 2.52, "RPBE": 0.85, "ωB97M-V": 3.31}, {"member": "HfF₄(100) with one added HfF₄ unit", "note": "[surface] + Hacac → [vacancy] + HfF₃(acac) + HF. It starts from a rebuilt surface, 0.09 eV below the prepared one in r²SCAN+rVV10, in which the Hf atom has 6 F as neighbours. HSE06-D3(BJ), rev-vdW-DF2 and above all RPBE put the prepared surface below the rebuilt one, which shifts their values wherever only one side is rebuilt.", "r²SCAN+rVV10": 1.91, "HSE06-D3(BJ)": 1.31, "ωB97M-V": 1.89}, {"member": "amorphous HfF₄", "note": "[surface] + Hacac → [vacancy] + HfF₃(acac) + HF. Its own record lists a doubt.", "r²SCAN+rVV10": 2.7, "HSE06-D3(BJ)": 2.43, "rev-vdW-DF2": 2.05, "ωB97M-V": 2.68}]}, {"quantity": "the energy to take up the last ligand from another reagent, in eV", "methods_and_checks": ["A model of a step in thermal atomic layer etching. Materials and reagents are varied systematically, so this pair needn't be a known or workable etch. Each value is the energy of its equation's right side less the left, so a large positive one is a very unfavourable step. What isn't in square brackets is a gas. Each gas is the one written molecule, though some would condense or form dimers, as those of Al and Ga do strongly. Plane-wave PAW DFT, with no zero-point terms. Learned potentials proposed the structures, r²SCAN+rVV10 converged them, and any other method is a single point on those. RPBE has no dispersion term, so can put a state that dispersion binds, as it does a large adsorbed molecule, far too high. This sort missed our check against the temperatures at which chlorosilanes and TiCl₄ begin to etch fluoride powders, which tests only an order. Over 17 cases, the energy of an atom's whole removal from one flat face in r²SCAN+rVV10 put 28 of 38 like pairs (74%) in the measured order, where the mark was 75% and chance gives 50%. Those cases rest on seven slabs, and no other ligand or sort of surface was tested. With two or more ligands on the atom, one search alone can miss a far lower form. "], "members": [{"member": "HfF₄(-111)", "note": "[surface] + Sn(acac)₂ → [Hf with 1 acac] + SnF(acac). This slab ends otherwise than ZrF₄'s of the same face, with two terminal F on the site for one, so their difference isn't the element's.", "r²SCAN+rVV10": -1.1, "rev-vdW-DF2": -0.94, "RPBE": -0.44, "ωB97M-V": -1.1}, {"member": "HfF₄(100)", "note": "[surface] + Sn(acac)₂ → [Hf with 1 acac] + SnF(acac).", "HSE06-D3(BJ)": -1.46, "rev-vdW-DF2": -1.26, "RPBE": -0.65, "ωB97M-V": -1.5}, {"member": "HfF₄(100) with one added HfF₄ unit", "note": "[surface] + Sn(acac)₂ → [Hf with 1 acac] + SnF(acac). It starts from a rebuilt surface, 0.09 eV below the prepared one in r²SCAN+rVV10, in which the Hf atom has 6 F as neighbours. HSE06-D3(BJ), rev-vdW-DF2 and above all RPBE put the prepared surface below the rebuilt one, which shifts their values wherever only one side is rebuilt.", "r²SCAN+rVV10": -1.23, "HSE06-D3(BJ)": -1.58, "rev-vdW-DF2": -1.47, "ωB97M-V": -1.21}, {"member": "amorphous HfF₄", "note": "[surface] + Sn(acac)₂ → [Hf with 1 acac] + SnF(acac). Its own record lists a doubt.", "r²SCAN+rVV10": -1.15, "HSE06-D3(BJ)": -1.22, "rev-vdW-DF2": -1.05, "ωB97M-V": -1.15}]}, {"quantity": "the energy of the whole removal from this site by that reagent, in eV", "methods_and_checks": ["A model of a step in thermal atomic layer etching. Materials and reagents are varied systematically, so this pair needn't be a known or workable etch. Each value is the energy of its equation's right side less the left, so a large positive one is a very unfavourable step. What isn't in square brackets is a gas. Each gas is the one written molecule, though some would condense or form dimers, as those of Al and Ga do strongly. Plane-wave PAW DFT, with no zero-point terms. Learned potentials proposed the structures, r²SCAN+rVV10 converged them, and any other method is a single point on those. RPBE has no dispersion term, so can put a state that dispersion binds, as it does a large adsorbed molecule, far too high. This sort missed our check against the temperatures at which chlorosilanes and TiCl₄ begin to etch fluoride powders, which tests only an order. Over 17 cases, the energy of an atom's whole removal from one flat face in r²SCAN+rVV10 put 28 of 38 like pairs (74%) in the measured order, where the mark was 75% and chance gives 50%. Those cases rest on seven slabs, and no other ligand or sort of surface was tested. With two or more ligands on the atom, one search alone can miss a far lower form. "], "members": [{"member": "HfF₄(-111)", "note": "[surface] + Sn(acac)₂ → [vacancy] + HfF₃(acac) + SnF(acac). This slab ends otherwise than ZrF₄'s of the same face, with two terminal F on the site for one, so their difference isn't the element's.", "r²SCAN+rVV10": 2.43, "HSE06-D3(BJ)": 2.27, "rev-vdW-DF2": 1.91, "RPBE": 0.64, "ωB97M-V": 2.42}, {"member": "HfF₄(100)", "note": "[surface] + Sn(acac)₂ → [vacancy] + HfF₃(acac) + SnF(acac).", "r²SCAN+rVV10": 3.12, "HSE06-D3(BJ)": 2.7, "rev-vdW-DF2": 2.25, "RPBE": 0.29, "ωB97M-V": 3.16}, {"member": "HfF₄(100) with one added HfF₄ unit", "note": "[surface] + Sn(acac)₂ → [vacancy] + HfF₃(acac) + SnF(acac). It starts from a rebuilt surface, 0.09 eV below the prepared one in r²SCAN+rVV10, in which the Hf atom has 6 F as neighbours. HSE06-D3(BJ), rev-vdW-DF2 and above all RPBE put the prepared surface below the rebuilt one, which shifts their values wherever only one side is rebuilt.", "r²SCAN+rVV10": 1.68, "HSE06-D3(BJ)": 1.08, "ωB97M-V": 1.74}, {"member": "amorphous HfF₄", "note": "[surface] + Sn(acac)₂ → [vacancy] + HfF₃(acac) + SnF(acac). Its own record lists a doubt.", "r²SCAN+rVV10": 2.47, "HSE06-D3(BJ)": 2.2, "rev-vdW-DF2": 1.79, "ωB97M-V": 2.53}]}]}